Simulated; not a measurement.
{"material": "amorphous Hf₀.₆Be₀.₄O₁.₆ on 4H-SiC", "family": "amorphous insulators on GaN and silicon carbide", "design": {"channel": "4H-SiC", "host": "Hf", "guest": "Be", "share": 0.4, "nitrogen": 0}, "what": "one cell of amorphous Hf₀.₆Be₀.₄O₁.₆", "formula": "Be17Hf26O69", "method": "Quenched from the melt with the learned potential PET-MAD, which also gave the vibrations, and relaxed with its cell in r²SCAN (our DFT code). The gap with vibrations is from one snapshot, so its difference from the gap at rest is noisy. A gap is at Γ. It passes over one filled level for every 20 anions, and up to as many empty ones that are spread over fewer than ten atoms. The optical permittivity is from r²SCAN in VASP.", "check_against_measurements": {"summary": "Barriers for holes were compared with 18 photoemission values from three groups, mostly of simple oxides on GaN. A change of insulator within one group's values was 0.63 eV off, against 1.03 eV for predicting no change, but among the metal oxides alone it was hardly better than predicting no change. Barriers for electrons failed the same check (1.6 eV off, no better than no change), and oxynitrides, the interface's own dipole and the other properties are unchecked.", "properties": {"barrier for holes": {"bar": "missed, with an error in a change of 0.63 eV, where 0.5 was allowed and predicting no change gives 1.03", "least_change_taken_as_resolved": "0.65 eV"}}, "failed": {"barrier for electrons": "an error in a change of 1.63 eV, against a bar of 0.50 and 1.60 for predicting no change"}}, "known_limit": "Against 12 measured cases on GaN and SiC, ten of this method's conduction edges were within about 0.8 eV, as often high as low. MgO's was about 3 eV too low, and that of an oxide of Al and Ti 1.5 eV too high. So a change in the barrier for electrons between insulators was no better than predicting none.", "caveats": ["By our own rule, a cell is partly crystallised if its cations' strongest Bragg peak is over half a perfect crystal's. Glassy ones have 0.15 to 0.4 of it, and some lie between.", "The hybrid's gaps of these glasses can miss those of real films by about 2 eV either way. Silica's is 9.9 eV against a measured 8.9 (Afanas'ev and Stesmans, 2000), and MgO's barriers on GaN are 2.3 eV for holes and 0.1 for electrons, against a measured 1.2 and 2.8 (Supardan and colleagues, 2019)."], "quench_ps": 14.4, "partly_crystallised": false, "density_g_cm3": 7.303, "optical_permittivity_zz": 3.663, "gap_ev": {"r2scan": 4.749, "hse06": 5.871, "dielectric_dependent_pbe0": 6.848, "dielectric_dependent_pbe0_with_vibrations": 6.192}, "cations": {"Be": {"anions_around": 3.412, "median_bond_angstrom": 1.575}, "Hf": {"anions_around": 6.423, "median_bond_angstrom": 2.095}}, "largest_force_left_ev_angstrom": 0.042, "structure_from_learned_potential": {"lattice_angstrom": [[11.039, 0.0, 0.0], [0.0, 11.039, 0.0], [0.0, 0.0, 11.039]], "sites_fractional": [["O", 0.7696, 0.8836, 0.6577], ["Be", 0.7232, 0.0243, 0.111], ["Be", 0.0166, 0.5012, 0.3441], ["Be", 0.1206, 0.3788, 0.8933], ["Hf", 0.4849, 0.5473, 0.7119], ["O", 0.1453, 0.2472, 0.9302], ["O", 0.1429, 0.5674, 0.6078], ["O", 0.7798, 0.3621, 0.1629], ["Hf", 0.1345, 0.1855, 0.1066], ["O", 0.3552, 0.4817, 0.8219], ["O", 0.9639, 0.0681, 0.7283], ["Hf", 0.2728, 0.5807, 0.4779], ["Be", 0.5496, 0.077, 0.9621], ["O", 0.3036, 0.0428, 0.8689], ["O", 0.6448, 0.1296, 0.0452], ["O", 0.991, 0.0917, 0.4877], ["O", 0.8416, 0.9314, 0.4124], ["O", 0.685, 0.8235, 0.8451], ["O", 0.3026, 0.2536, 0.4307], ["Be", 0.1316, 0.8196, 0.9048], ["Hf", 0.146, 0.1917, 0.5027], ["Hf", 0.8513, 0.3409, 0.5109], ["Be", 0.9086, 0.3336, 0.2273], ["Be", 0.5055, 0.9072, 0.354], ["O", 0.0624, 0.3363, 0.559], ["O", 0.2466, 0.8059, 0.0071], ["Hf", 0.6233, 0.2339, 0.7517], ["O", 0.9604, 0.2201, 0.1455], ["O", 0.8139, 0.6839, 0.0254], ["Be", 0.0888, 0.4471, 0.6492], ["O", 0.7242, 0.0805, 0.7826], ["Hf", 0.3712, 0.2532, 0.2666], ["O", 0.7441, 0.0916, 0.2478], ["O", 0.5009, 0.1452, 0.8492], ["O", 0.6982, 0.8791, 0.1043], ["O", 0.9146, 0.5014, 0.4309], ["Hf", 0.7976, 0.5512, 0.1595], ["O", 0.2302, 0.8673, 0.2352], ["Hf", 0.8602, 0.4125, 0.8055], ["O", 0.0243, 0.8185, 0.5943], ["Hf", 0.9172, 0.0805, 0.3126], ["O", 0.6621, 0.5695, 0.8342], ["Hf", 0.9178, 0.9505, 0.5865], ["Hf", 0.9944, 0.6243, 0.9411], ["O", 0.9782, 0.4675, 0.2121], ["O", 0.6693, 0.6071, 0.2894], ["O", 0.8377, 0.4852, 0.6357], ["O", 0.8528, 0.0334, 0.0494], ["Hf", 0.3178, 0.974, 0.0339], ["Hf", 0.3064, 0.6126, 0.9295], ["O", 0.3589, 0.6759, 0.6363], ["O", 0.4507, 0.4156, 0.2907], ["O", 0.5132, 0.7503, 0.1299], ["O", 0.3393, 0.5627, 0.1058], ["O", 0.6245, 0.5387, 0.0625], ["Hf", 0.7527, 0.7061, 0.7161], ["Hf", 0.47, 0.8183, 0.5755], ["O", 0.2134, 0.7539, 0.4695], ["O", 0.1404, 0.4904, 0.9792], ["O", 0.4116, 0.4729, 0.541], ["O", 0.5898, 0.6818, 0.6325], ["O", 0.5244, 0.1916, 0.3439], ["O", 0.597, 0.8305, 0.427], ["O", 0.0992, 0.6705, 0.1275], ["Hf", 0.5136, 0.3264, 0.4924], ["O", 0.4637, 0.6847, 0.8811], ["O", 0.8656, 0.7217, 0.241], ["Be", 0.606, 0.0967, 0.2806], ["Hf", 0.394, 0.0597, 0.7116], ["Hf", 0.1194, 0.0812, 0.8279], ["O", 0.4971, 0.1852, 0.6132], ["O", 0.9035, 0.6322, 0.7901], ["O", 0.1567, 0.6832, 0.8378], ["O", 0.6895, 0.342, 0.8994], ["O", 0.3175, 0.9036, 0.6501], ["O", 0.381, 0.6678, 0.3426], ["Be", 0.6534, 0.4739, 0.939], ["Hf", 0.6198, 0.7203, 0.9779], ["Be", 0.6781, 0.9452, 0.7517], ["Hf", 0.8867, 0.8542, 0.0969], ["O", 0.885, 0.4754, 0.9775], ["O", 0.5396, 0.9445, 0.6878], ["O", 0.9969, 0.9352, 0.2232], ["Hf", 0.7586, 0.7646, 0.3814], ["O", 0.1269, 0.1033, 0.2967], ["O", 0.13, 0.0288, 0.0145], ["O", 0.5351, 0.9792, 0.2428], ["O", 0.2155, 0.1353, 0.6624], ["O", 0.219, 0.331, 0.18], ["O", 0.3891, 0.8997, 0.4238], ["Be", 0.5555, 0.892, 0.1334], ["Be", 0.129, 0.9636, 0.2598], ["Be", 0.1854, 0.7776, 0.1341], ["Hf", 0.4935, 0.5886, 0.2258], ["O", 0.6849, 0.3468, 0.4586], ["O", 0.9127, 0.2663, 0.3558], ["O", 0.0438, 0.4157, 0.7807], ["O", 0.8183, 0.6948, 0.5328], ["O", 0.1325, 0.9033, 0.7933], ["O", 0.322, 0.1259, 0.137], ["Be", 0.854, 0.1476, 0.772], ["Be", 0.2962, 0.809, 0.3653], ["O", 0.0012, 0.8092, 0.9652], ["O", 0.1556, 0.5159, 0.3504], ["Be", 0.8798, 0.5746, 0.539], ["Hf", 0.182, 0.7712, 0.6602], ["Hf", 0.1717, 0.5079, 0.1653], ["Hf", 0.8013, 0.2247, 0.0364], ["O", 0.5769, 0.3933, 0.6725], ["O", 0.808, 0.2627, 0.6788], ["O", 0.8962, 0.2359, 0.8829], ["O", 0.4946, 0.954, 0.0074]]}, "structure_after_r2scan": {"lattice_angstrom": [[11.074, 0.032, -0.127], [0.032, 10.944, -0.006], [-0.127, -0.006, 11.067]], "sites_fractional": [["O", 0.77, 0.8851, 0.659], ["Be", 0.724, 0.0246, 0.1154], ["Be", 0.0148, 0.5009, 0.3427], ["Be", 0.1205, 0.3791, 0.8937], ["Hf", 0.4837, 0.5476, 0.7121], ["O", 0.1465, 0.2475, 0.9322], ["O", 0.1446, 0.568, 0.608], ["O", 0.7811, 0.3612, 0.161], ["Hf", 0.1344, 0.1842, 0.1062], ["O", 0.3567, 0.48, 0.8217], ["O", 0.9644, 0.0657, 0.7287], ["Hf", 0.2706, 0.5824, 0.4783], ["Be", 0.551, 0.0765, 0.9619], ["O", 0.306, 0.0446, 0.8698], ["O", 0.6456, 0.1297, 0.0466], ["O", 0.9909, 0.0912, 0.4888], ["O", 0.8405, 0.9305, 0.4121], ["O", 0.6846, 0.8245, 0.8452], ["O", 0.3034, 0.2538, 0.4327], ["Be", 0.1306, 0.8182, 0.9044], ["Hf", 0.1463, 0.1922, 0.5007], ["Hf", 0.8519, 0.3389, 0.5088], ["Be", 0.9104, 0.3324, 0.2247], ["Be", 0.5036, 0.9086, 0.3541], ["O", 0.0638, 0.3373, 0.5577], ["O", 0.2463, 0.8038, 0.0073], ["Hf", 0.6246, 0.2329, 0.7505], ["O", 0.962, 0.2204, 0.1436], ["O", 0.8157, 0.6832, 0.0259], ["Be", 0.0889, 0.4479, 0.6491], ["O", 0.7268, 0.0802, 0.7858], ["Hf", 0.3699, 0.251, 0.2697], ["O", 0.743, 0.0903, 0.2518], ["O", 0.5038, 0.1466, 0.849], ["O", 0.6983, 0.8782, 0.108], ["O", 0.9114, 0.503, 0.4262], ["Hf", 0.7969, 0.5511, 0.1609], ["O", 0.2309, 0.8668, 0.2343], ["Hf", 0.8616, 0.412, 0.8028], ["O", 0.0239, 0.8167, 0.5938], ["Hf", 0.917, 0.0782, 0.3131], ["O", 0.6603, 0.5715, 0.834], ["Hf", 0.9167, 0.9494, 0.5864], ["Hf", 0.9932, 0.624, 0.9413], ["O", 0.9788, 0.4667, 0.2103], ["O", 0.6685, 0.6068, 0.2888], ["O", 0.8429, 0.4835, 0.6319], ["O", 0.8524, 0.0327, 0.0551], ["Hf", 0.3196, 0.9727, 0.034], ["Hf", 0.3058, 0.6103, 0.9293], ["O", 0.3581, 0.6779, 0.6373], ["O", 0.4494, 0.4154, 0.2933], ["O", 0.5121, 0.7507, 0.1299], ["O", 0.3387, 0.5615, 0.1064], ["O", 0.6259, 0.5399, 0.0598], ["Hf", 0.7499, 0.7072, 0.7149], ["Hf", 0.4682, 0.8209, 0.5744], ["O", 0.2139, 0.7571, 0.469], ["O", 0.1396, 0.4898, 0.9812], ["O", 0.412, 0.4757, 0.5412], ["O", 0.5866, 0.6826, 0.633], ["O", 0.5244, 0.1896, 0.3472], ["O", 0.5954, 0.8302, 0.4276], ["O", 0.0973, 0.6721, 0.1276], ["Hf", 0.5141, 0.3282, 0.4931], ["O", 0.46, 0.6869, 0.8818], ["O", 0.8655, 0.7204, 0.243], ["Be", 0.6059, 0.0965, 0.2823], ["Hf", 0.3932, 0.0628, 0.7128], ["Hf", 0.1213, 0.083, 0.8265], ["O", 0.496, 0.1864, 0.6136], ["O", 0.8994, 0.6297, 0.7907], ["O", 0.1548, 0.6816, 0.8378], ["O", 0.6909, 0.3421, 0.8976], ["O", 0.3173, 0.9063, 0.6484], ["O", 0.3795, 0.6686, 0.3424], ["Be", 0.6564, 0.4748, 0.9377], ["Hf", 0.6171, 0.7229, 0.9763], ["Be", 0.6787, 0.9461, 0.7521], ["Hf", 0.8883, 0.8518, 0.0974], ["O", 0.8859, 0.473, 0.975], ["O", 0.5397, 0.9466, 0.6875], ["O", 0.9987, 0.9328, 0.2258], ["Hf", 0.7562, 0.7646, 0.3793], ["O", 0.1286, 0.1027, 0.2999], ["O", 0.1323, 0.0271, 0.013], ["O", 0.5342, 0.9789, 0.2425], ["O", 0.2142, 0.1368, 0.6627], ["O", 0.2178, 0.3304, 0.1818], ["O", 0.3878, 0.9039, 0.4219], ["Be", 0.5566, 0.8915, 0.1342], ["Be", 0.1305, 0.9625, 0.2624], ["Be", 0.1854, 0.7781, 0.1325], ["Hf", 0.491, 0.5897, 0.2271], ["O", 0.6847, 0.3467, 0.4586], ["O", 0.9152, 0.2665, 0.3538], ["O", 0.0449, 0.4159, 0.7797], ["O", 0.8131, 0.6948, 0.5325], ["O", 0.1365, 0.9031, 0.7939], ["O", 0.321, 0.1239, 0.1388], ["Be", 0.8554, 0.1464, 0.7714], ["Be", 0.2955, 0.8102, 0.3644], ["O", 0.0004, 0.8111, 0.9633], ["O", 0.1536, 0.5155, 0.3515], ["Be", 0.8779, 0.5747, 0.5354], ["Hf", 0.183, 0.7728, 0.6613], ["Hf", 0.1717, 0.5085, 0.1674], ["Hf", 0.8023, 0.2243, 0.0329], ["O", 0.5801, 0.3955, 0.6712], ["O", 0.8084, 0.2595, 0.676], ["O", 0.8987, 0.2341, 0.8822], ["O", 0.496, 0.9527, 0.0056]]}, "run_times": ["r²SCAN and HSE06 on the channel's crystal in our DFT code (8 atoms): 8 s on 16 vCPUs (Intel Xeon).", "melt, quench and vibrations of the glass with PET-MAD, 6 runs (112 atoms): 1,056 to 1,323 s each on 4 vCPUs (Intel Xeon).", "r²SCAN relaxation of the glass in our DFT code, 6 runs (112 atoms): 329 to 565 s each on 16 vCPUs (Intel Xeon).", "levels of the glass in our DFT code, once with HSE06 and twice with dielectric-dependent PBE0, 6 runs (112 atoms): 555 to 1,049 s each on 16 vCPUs (Intel Xeon).", "melt and quench of the insulator on the channel with PET-MAD, 10 runs (284 atoms): 1,128 to 2,516 s each on 16 vCPUs (AMD EPYC).", "r²SCAN relaxation of the stack in our DFT code, 10 runs (380 atoms): 295 to 687 s each on 16 vCPUs (Intel Xeon)."]}